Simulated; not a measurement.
{"step": "SiH3CH3* → SiH2CH3* + H*", "face": "Pt(111)", "about": "Part of a network of reactions for the thermal atomic layer deposition of Pt on itself. The slab was cut from the crystal at rev-vdW-DF2's lattice (a = 3.954 Å), and is 6.8 Å thick, with its lowest 50% of atoms held. In rev-vdW-DF2's tests of this slab with Cl, CO and an adatom, a finer k-mesh than the energies' moved an energy of adsorption by up to 0.02 eV (1.5%), a wider cell (where the site was the same) by 0.03 eV (1.7%), and more held layers by 0.04 eV (2.7%), where the percentages are of those energies' mean size.", "method": "Plane-wave PAW DFT in our DFT code. rev-vdW-DF2 made the structures and vibrations, from starts that learned potentials proposed, and r²SCAN+rVV10, optB88-vdW and RPBE are single points on those structures. optB88-vdW is close kin to rev-vdW-DF2, so their agreement shows little, and RPBE has no dispersion, so it binds large fragments too weakly. A star marks what is adsorbed. Each fragment is alone in its cell on a clean face, where a film that grows is crowded and rough. Energies are electronic, with no zero-point energy unless they say so. The slab is Pt76, with its lowest 38 atoms held, in a cell of 1.29 nm² by 25 Å, with a dipole correction. Its k-mesh is 2×2 shifted for structures and 3×3 shifted for energies, which are extrapolated from a Gaussian smearing of 0.2 eV. Each energy had a search for lower electronic states. rev-vdW-DF2's also tested for a magnet, and the other methods have spin only where it found one. Wavenumbers are with the slab held still, so by the reduced mass the stretch of a bond to one of its atoms is too low, by up to about half where that atom is much the lighter. Reactants and products are each at their lowest found, and apart, from runs that aren't among those timed here. For a metal complex that any cycle doses, a whole silane, H2, O2, O3 and N2O, that is only among the forms in which it lands from the gas. Free molecules and solids were relaxed in rev-vdW-DF2 too, in cells and meshes of their own, and each method has one cutoff for them and the slab. Atoms count as bonded within 1.22 times the sum of their covalent radii plus 0.1 Å, and hollows of different stacking aren't told apart.", "search": "The learned potential PET-MAD began 18 scans and 40 guesses with the bonds half made, and refined the lowest. DFT tried 1 of the lowest paths, and a lower one may exist. Moves between sites and conformers are taken to be faster than the step. One calculator jumped between all these structures, which is the likely cause of any warning on its trajectory's energy.", "known_errors": ["Against 15 barriers of small molecules on Ru, Rh, Ir and NiAl, derived from measurements (three are those of functionals that match molecular beams, one of them RPBE), the mean absolute error was 0.41 eV (46% of the mean size) in rev-vdW-DF2, 0.50 (55%) in r²SCAN+rVV10, 0.35 (39%) in optB88-vdW and 0.16 (18%) in RPBE. On average rev-vdW-DF2 put the 7 from the gas 0.56 eV (77%) too low, the 5 splittings on the surface 0.29 eV (31%) too low and the 3 recombinations 0.28 eV (22%) too high. In rev-vdW-DF2, 29 differences between them of over 0.2 eV (0.87 on average) were 58% off, and 86% had the right sign. So rev-vdW-DF2 missed our pass mark (0.2 eV and 25%, with differences under 50% off and 85% right in sign). RPBE met it. Trends between faces are barely tested. No measured case had a halogen, a precursor or a large ligand, or was on Mo or a silicide.", "A random 162 steps were searched again on PET-MAD alone, about three times as hard and from another seed. In rev-vdW-DF2 its top was over 0.1 eV lower (about 14% of a typical barrier) in 24, and that much higher in 11. Only 10 of the lower ones were converged saddles that lead to the products, and those were at most 0.5 eV lower.", "As a test of the program alone, VASP made r²SCAN+rVV10 single points on the same structures for 1099 steps of smaller fragments without spin. Its barriers differed from our DFT code's by a mean 0.004 eV (0.6% of their mean size), and by at most 0.03."], "outcome": "On the lowest proposed path DFT found no saddle, and its start relaxed straight to the products. The top is no stationary point: DFT relaxed it with its reacting coordinates held where PET-MAD's path was highest, and with springs on any other bond within the adsorbate that was about to part. Its distances from the slab were held too, as a first relaxation slid away from that point or was otherwise unsound.", "in_rev-vdW-DF2": {"apart": {"SiH2CH3*": "Si to 1 Pt", "H*": "H to 3 Pt"}, "along_the_path": {"top": {"eV_against_the_top_on_the_structures_mesh": 0.0, "parting_Si5–H6_Å": 1.49, "bonded": "no bond to the slab"}, "after": {"eV_against_the_top_on_the_structures_mesh": -2.5, "parting_Si5–H6_Å": 2.99, "bonded": "Si to 2 Pt; H to 2 Pt (×2)"}}, "at_the_top": {"bonds_to_the_slab_Å": "none, and the nearest contact is 2.33 Å", "own_bonds_Å": {"C1–H2": 1.1, "C1–H3": 1.1, "C1–H4": 1.11, "C1–Si5": 1.89, "Si5–H6": 1.49, "Si5–H7": 1.49, "Si5–H8": 1.49}, "bader_charge_e": 0.02, "bader_charges_e": {"C1": -0.71, "H2": 0.02, "H3": 0.02, "H4": 0.01, "Si5": 2.67, "H6": -0.66, "H7": -0.66, "H8": -0.66}, "work_function_eV": {"clean": 5.95, "with_it": 5.87}, "largest_move_of_a_slab_atom_Å": 0.01, "wavenumbers_cm-1": "48i 23 31 31 51 76 196 503 508 670 856 861 901 923 930 1191 1356 1396 2158 2161 2199 2786 2978 3030", "structure_Å": "C1 0.00 0.00 3.24; H2 1.10 -0.05 3.28; H3 -0.31 1.06 3.26; H4 -0.33 -0.43 2.26; Si5 -0.80 -1.01 4.61; H6 -0.40 -2.44 4.49; H7 -0.37 -0.50 5.94; H8 -2.29 -0.92 4.52"}}, "notes": ["SiH3CH3* has no energy, as it relaxed to SiCH3* + 3 H*.", "Past the top further bonds part, to give SiHCH3* + 2 H*, so the path doesn't end at the equation's products, and any backward rate follows only from detailed balance."], "doubts": ["Some of these results are doubtful; see the notes after them."], "notes_on_the_results": {"doubts": ["On PET-MAD the molecule broke as it landed in 39 of 40 tries, so it probably also has a faster way to split than this one."]}, "run_times": ["a search for a fragment's poses with the learned potential PET-MAD (84 atoms): 491 s on 16 vCPUs (AMD EPYC).", "a search for a step's saddles with the learned potential PET-MAD (84 atoms): 1,055 s on 16 vCPUs (Intel Xeon).", "rev-vdW-DF2 search for a saddle and its ends in our DFT code, with the learned potential PET-MAD choosing the steps (84 atoms): 1,945 s on 16 vCPUs (AMD EPYC).", "rev-vdW-DF2 relaxation of a slab in our DFT code (76 atoms): 85 s on 16 vCPUs (Intel Xeon).", "rev-vdW-DF2 single point on a slab in our DFT code, with a search for lower electronic states, 3 runs (76 to 84 atoms): 26 to 720 s each on 16 vCPUs (AMD EPYC, Intel Xeon).", "r²SCAN+rVV10 single point on a slab in our DFT code, with a search for lower electronic states, 2 runs (76 to 84 atoms): 201 to 296 s each on 16 vCPUs (AMD EPYC).", "optB88-vdW single point on a slab in our DFT code, with a search for lower electronic states, 2 runs (76 to 84 atoms): 67 to 106 s each on 16 vCPUs (AMD EPYC).", "RPBE single point on a slab in our DFT code, with a search for lower electronic states, 2 runs (76 to 84 atoms): 68 to 88 s each on 16 vCPUs (AMD EPYC, Intel Xeon).", "rev-vdW-DF2 relaxation of a held top in our DFT code, with the learned potential PET-MAD choosing the steps (84 atoms): 96 s on 16 vCPUs (AMD EPYC).", "rev-vdW-DF2 force constants of an adsorbate by finite differences in our DFT code, 2 runs (84 atoms): 601 to 1,653 s each on 16 vCPUs (AMD EPYC, Intel Xeon)."]}